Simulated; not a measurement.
{"formula": "C19H15NO2S", "space_group": "P-1", "property": "Bader charges", "method": {"name": "r²SCAN+rVV10, with Bader's analysis of the density", "program": "our DFT code", "known_error": "In our tests on over 100 crystals, our DFT code's and VASP's mean charges of an element differed by 0.01 e in the median, and by about 0.3 e at most, in perchlorates, where our DFT code's match a calculation with all the electrons."}, "notes": ["Sites are numbered by element in the order of the structure's list, and are given only where an element's atoms differ by 0.05 e or more.", "A Bader charge is not an oxidation state: in a salt it's usually smaller, and in an alloy it also counts how the atoms share the space.", "Our own script averages the atoms' charges, and gives any maximum of the density on a bond between two like atoms of a non-metal or metalloid to those atoms.", "The remaining notes are on the crystal's structure and ground state.", "In a crystal of molecules, the gap in r²SCAN+rVV10 was typically 35 to 45% narrower than by G₀W₀ in our tests."], "values": {"mean_charges_e": {"C": 0.01, "H": 0.06, "O": -1.38, "N": -1.46, "S": 3.15}, "charges_of_unlike_sites_e": {"C1": -0.03, "C2": -0.03, "C3": -0.03, "C4": -0.04, "C5": -0.03, "C6": -0.02, "C7": -0.04, "C8": -0.02, "C9": 0.01, "C10": -0.01, "C11": -0.04, "C12": -0.22, "C13": 0.0, "C14": 0.0, "C15": -0.01, "C16": 0.04, "C17": 0.01, "C18": 0.3, "C19": 0.27, "H1": 0.06, "H2": 0.07, "H3": 0.03, "H4": 0.04, "H5": 0.03, "H6": 0.09, "H7": 0.02, "H8": 0.05, "H9": 0.09, "H10": 0.12, "H11": 0.03, "H12": 0.03, "H13": 0.03, "H14": 0.1, "H15": 0.15}, "mean_basin_volumes_Å3": {"C": 10.8, "H": 6.9, "O": 18.7, "N": 11.6, "S": 5.8}}, "structure": {"cell": {"a": 8.08, "b": 9.077, "c": 11.294, "alpha": 66.39, "beta": 76.45, "gamma": 84.24}, "sites": [["C", "2i", -0.0044, 0.3337, 0.435], ["C", "2i", 0.0276, 0.3717, 0.2066], ["C", "2i", 0.0714, 0.6717, 0.666], ["C", "2i", 0.1028, 0.196, 0.7584], ["C", "2i", 0.1326, 0.1972, 0.8725], ["C", "2i", 0.1619, 0.3836, 0.4091], ["C", "2i", 0.1537, 0.0625, 0.7235], ["C", "2i", 0.1948, 0.4208, 0.1789], ["C", "2i", 0.2133, 0.0655, 0.9583], ["C", "2i", 0.2413, 0.0646, 0.0768], ["C", "2i", 0.2338, 0.9335, 0.8035], ["C", "2i", 0.2595, 0.4263, 0.2811], ["C", "2i", 0.266, 0.9301, 0.9226], ["C", "2i", 0.3296, 1.0009, 0.3599], ["C", "2i", 0.317, 0.9326, 0.1588], ["C", "2i", 0.3575, 0.8941, 0.2858], ["C", "2i", 0.3481, 0.7971, 0.0051], ["C", "2i", 0.3708, 0.801, 0.1204], ["C", "2i", 0.4304, 0.7458, 0.3218], ["H", "2i", 0.0255, 0.6342, 0.8711], ["H", "2i", 0.0827, 0.7015, 0.466], ["H", "2i", 0.0378, 0.2976, 0.6961], ["H", "2i", 0.0931, 0.2995, 0.8995], ["H", "2i", 0.129, 0.0621, 0.6333], ["H", "2i", 0.2019, 0.7083, 0.6451], ["H", "2i", 0.1953, 0.0355, 0.3799], ["H", "2i", 0.2017, 0.1671, 0.1032], ["H", "2i", 0.2167, 0.3874, 0.4867], ["H", "2i", 0.2747, 0.4509, 0.0811], ["H", "2i", 0.2743, 0.8309, 0.7771], ["H", "2i", 0.3706, 0.9429, 0.4537], ["H", "2i", 0.4014, 0.1123, 0.3021], ["H", "2i", 0.3932, 0.6986, 0.9749], ["H", "2i", 0.4793, 0.6748, 0.4089], ["O", "2i", 0.4377, 0.5181, 0.8711], ["O", "2i", 0.4678, 0.5792, 0.6315], ["N", "2i", 0.4458, 0.6877, 0.2212], ["S", "2i", 0.4678, 0.4935, 0.2494]], "relaxed_in": "r²SCAN+rVV10", "starting_structure": "a measured one from the Crystallography Open Database"}, "ground_state": {"method": "r²SCAN+rVV10", "program": "our DFT code", "energy_above_hull_meV_per_atom": 204, "magnetic_order": "none"}, "notes_on_the_results": {"notes": ["The remaining notes are on the crystal's structure and ground state.", "Its volume ends 6% smaller than in the measured structure from which it began. The calculation leaves out thermal and zero-point expansion."]}, "run_times": {"this_property": ["Our DFT code, r²SCAN+rVV10 single point with Bader charges (76 atoms, 60 k-points): 42 s on 16 vCPUs (AMD EPYC)."]}}